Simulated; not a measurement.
{"formula": "K2PaIr3O12", "space_group": "C2", "property": "Bader charges", "method": {"name": "r²SCAN, with Bader's analysis of the density", "program": "our DFT code", "known_error": "In our tests on over 100 crystals, our DFT code's and VASP's mean charges of an element differed by 0.01 e in the median, and by about 0.3 e at most, in perchlorates, where our DFT code's match a calculation with all the electrons."}, "notes": ["Sites are numbered by element in the order of the structure's list, and are given only where an element's atoms differ by 0.05 e or more.", "A Bader charge is not an oxidation state: in a salt it's usually smaller, and in an alloy it also counts how the atoms share the space.", "Our own script averages the atoms' charges, and gives any maximum of the density on a bond between two like atoms of a non-metal or metalloid to those atoms.", "Electrons between the atoms, as in an electride, count as an atom's unless the density has a maximum there.", "The values leave out spin–orbit coupling.", "The remaining notes are on the crystal's structure and ground state.", "Few compounds of Pa have been made, so a missing competing phase is likelier than usual.", "Without a U, r²SCAN can turn an insulating oxide or halide with moments into a metal.", "The magnetic orders were compared without spin–orbit coupling, which is strong on Ir, and can change which is lowest.", "r²SCAN can give a metal moments that are too large, or that the real one lacks, and can choose the wrong order."], "structure": {"cell": {"a": 12.445, "b": 7.201, "c": 7.534, "beta": 123.61}, "sites": [["K", "4c", 0.11, 0, 0.8399], ["Pa", "2a", 0, 0.4358, 0], ["Ir", "2b", 0, 0.4298, 0.5], ["Ir", "4c", 0.2499, 0.677, 0.5012], ["O", "4c", 0.0759, 0.4158, 0.8023], ["O", "4c", 0.1135, 0.6229, 0.5344], ["O", "4c", 0.1156, 0.2325, 0.5408], ["O", "4c", 0.1299, 0.2149, 0.1963], ["O", "4c", 0.1398, 0.6409, 0.1962], ["O", "4c", 0.1923, 0.927, 0.4634]], "relaxed_in": "r²SCAN", "starting_structure": "a calculated one from the Alexandria database"}, "values": {"mean_charges_e": {"K": 0.92, "Pa": 2.98, "Ir": 2.3, "O": -0.97}, "charges_of_unlike_sites_e": {"O1": -1.06, "O2": -0.87, "O3": -0.92, "O4": -1.06, "O5": -1.06, "O6": -0.89}, "mean_basin_volumes_Å3": {"K": 23.7, "Pa": 15.8, "Ir": 10.7, "O": 15.0}}, "ground_state": {"method": "r²SCAN", "program": "our DFT code", "energy_above_hull_meV_per_atom": 71, "magnetic_order": "antiferromagnetic"}, "notes_on_the_results": {"notes": ["The remaining notes are on the crystal's structure and ground state.", "The crystal's relaxation began in space group R-3m with 18 atoms in the primitive cell, and didn't keep that symmetry.", "Against the structure on which the magnetic orders were first compared, the lowest one's relaxation shifts atoms by up to 0.47 Å.", "Spin–orbit coupling takes the ground state's density of states at the Fermi level from 0.19 to 0.32 per eV per atom."]}, "run_times": {"this_property": ["Our DFT code, r²SCAN single point with Bader charges (36 atoms, 216 k-points, spin-polarised): 4.1 min on 16 vCPUs (Intel Xeon)."]}}